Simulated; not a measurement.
{"formula": "Tl3NdDy2Te6", "space_group": "C2/m", "property": "band gap", "method": {"name": "HSE06, without phonons or spin–orbit coupling, but for the values that name the coupling", "program": "our DFT code", "known_error": "In our tests on six semiconductors with 4f electrons in the core, HSE06's gap was narrower than the measured one, mostly an edge of absorption, by 0.35 eV on average and by up to 0.6."}, "notes": ["HSE06's band edges were sought on its k-mesh, at points where the ground state's bands lie at or near their edges, and where its own levels pointed to a narrower gap. So a place that symmetry doesn't fix is usually taken from those bands, and is only rough.", "Real 4f levels can lie within the gap, and absorb light below it.", "Coordinates of k are in the reciprocal axes of the conventional cell.", "The remaining notes are on the crystal's structure and ground state.", "Nd and Dy are calculated as trivalent, with their 4f electrons held in the core, so those moments and levels are left out. Their PAW files are pslibrary's, regenerated with an added f projector that was set by agreement with VASP.", "The ground state's values with spin–orbit coupling are our DFT code's without it, plus the changes that VASP finds in r²SCAN, since our DFT code can't add it with our PAW files that hold 4f electrons in the core."], "caution": "The crystal's structure or ground state is in some doubt; see the notes after the results.", "structure": {"cell": {"a": 7.697, "b": 13.329, "c": 8.481, "beta": 107.6}, "sites": [["Tl", "2a", 0, 0, 0], ["Tl", "4g", 0, 0.3363, 0], ["Nd", "2d", 0, 0.5, 0.5], ["Dy", "4h", 0, 0.1671, 0.5], ["Te", "4i", 0.2305, 0, 0.7161], ["Te", "8j", 0.2437, 0.3293, 0.7188]], "relaxed_in": "r²SCAN+rVV10", "starting_structure": "a calculated one from the Alexandria database"}, "values": {"band_gap_eV": 0.94, "gap_type": "indirect", "valence_top_at": "zone-boundary point k = (0, 0, 0.5)", "conduction_bottom_at": "zone-boundary point k = (0.5, 0.5, −0.5)", "least_direct_gap_eV": 1.65, "least_direct_gap_at": "near k = (0, 0.1, 0.5)", "band_gap_with_spin_orbit_eV": 0.82, "least_direct_gap_with_spin_orbit_eV": 1.43}, "ground_state": {"method": "r²SCAN+rVV10", "program": "our DFT code", "energy_above_hull_meV_per_atom": 2, "band_gap_eV": 0.72, "band_gap_with_spin_orbit_eV": 0.6, "magnetic_order_without_4f_moments": "none"}, "notes_on_the_results": {"notes": ["The gap with spin–orbit coupling is HSE06's, less the 0.12 eV that the coupling takes from the gap in VASP's r²SCAN on this structure. That is only an estimate, and may be too wide, since VASP's band edges weren't searched for. The least direct gap with it is estimated in the same way. The coupling can't be added in our DFT code, since our PAW files with 4f electrons in the core are only scalar-relativistic.", "The remaining notes are on the crystal's structure and ground state.", "The ground state's band edges weren't searched for again with spin–orbit coupling, so its gap with that may be too wide."]}, "run_times": {"this_property": ["Our DFT code, HSE06 single point with band energies (12 atoms, 36 k-points, bands at 6 k-points): 2.8 min on 32 vCPUs (Intel Xeon)."]}}